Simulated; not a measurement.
{"fragment": "Ni(CO)4", "formula": "NiC4O4", "covered_by": "Ni*, 9 in the cell, or 7.8 a nm²", "face": "NiSi(111)", "about": "Part of a network of reactions for the thermal atomic layer deposition of NiSi on itself. The slab was cut from the crystal at rev-vdW-DF2's lattice (a = 5.156, b = 3.364, c = 5.600 Å), and is 8.2 Å thick, with its lowest 57% of atoms held and Ni and Si outermost. In rev-vdW-DF2 it had the lowest surface energy, by only 1 to 3%, of 39 endings of 9 low-index faces that aren't polar, each in its smallest cell, at chemical potentials midway between those of the film's equilibria with its two neighbouring solids. In rev-vdW-DF2's tests of this slab with Cl, CO and an adatom, a finer k-mesh than the energies' moved an energy of adsorption by up to 0.01 eV (0.8%), a wider cell (where the site was the same) by 0.009 eV (0.7%), and more held layers by 0.03 eV (2.3%), where the percentages are of those energies' mean size.", "method": "Plane-wave PAW DFT in our DFT code. rev-vdW-DF2 made the structures and vibrations, from starts that learned potentials proposed, and r²SCAN+rVV10, optB88-vdW and RPBE are single points on those structures. optB88-vdW is close kin to rev-vdW-DF2, so their agreement shows little. RPBE has no dispersion, so it binds large fragments too weakly, to the slab and to each other. A star marks what is adsorbed. Energies are electronic, with no zero-point energy unless they say so. PET-MAD ran with D3 dispersion. The slab is Ni42Si48, with its lowest 51 atoms held, in a cell of 1.16 nm² by 27.5 Å, with a dipole correction. Its k-mesh is 2×2 shifted for structures and 3×3 shifted for energies, which are extrapolated from a Gaussian smearing of 0.2 eV. Each energy had a search for lower electronic states. rev-vdW-DF2's also tested for a magnet, and the other methods have spin only where it found one. But r²SCAN+rVV10, which favours magnets, was tried with spin on this layer in any case. In a bond or a structure the slab's atoms are marked (s) and the layer's (l), and z is from the slab's highest atom under the layer alone. Atoms count as bonded within 1.22 times the sum of their covalent radii plus 0.1 Å, and hollows of different stacking aren't told apart. Wavenumbers are with the slab held still, so by the reduced mass the stretch of a bond to one of its atoms is too low, by up to about half where that atom is much the lighter. The layer is held still too, so the stretch of a heavy atom's bond to one of its light atoms can be several times too low. The layer serves as the surface. Its atoms stay near their places in the lowest arrangement found in which all touch the slab, and none of the slab's moves by over about 1.8 Å. Each energy is taken against that layer alone. Whatever the equation names is added to the whole layer. Whether such a layer would form, or last at a process's temperature, isn't tested here.", "the_layer_alone_in_rev-vdW-DF2": {"copies_by_their_bonds": {"Ni to 1 Ni and 3 Si": 6, "Ni to 2 Ni and 3 Si": 3}, "contacts_of_bonding_length_between_copies": {"Ni–Ni": 9}}, "known_errors": ["Against 9 binding energies of H, O and small molecules on Ru, Rh and Ir, derived from measurements, the mean absolute error was 0.33 eV (29% of the mean size) in rev-vdW-DF2, 0.49 (43%) in r²SCAN+rVV10, 0.33 (29%) in optB88-vdW and 0.29 (25%) in RPBE. In rev-vdW-DF2, all of them were too strong. RPBE's error is mostly that of NH₃ and two alkanes, which it binds too weakly or not at all. In rev-vdW-DF2, 7 differences between them of over 0.2 eV (0.61 on average) were 25% off, and 100% had the right sign. So rev-vdW-DF2 missed our pass mark (0.2 eV and 25%, with differences under 50% off and 85% right in sign). Trends between faces are barely tested. No measured case had a halogen, a precursor or a large ligand, or was on Mo or a compound.", "In all 26 whole reactions that were checked against tabulated enthalpies (of metal halides, carbonyls and RuO₄), all four methods put the way from the gaseous precursor to the film too far uphill, by a mean 1.6 to 1.9 eV a molecule (47% to 57% of the mean size). Their spread doesn't show this error, and how it's shared among the steps is unknown.", "That check is of clean faces. Among spectators only two values were checked, water's binding among O on Ru and CO's barrier to burning among O on Rh (with 0.44 of a layer, against the measured 0.5), and the mean absolute error was 0.18 eV (20% of the mean size) in rev-vdW-DF2, 0.33 (37%) in r²SCAN+rVV10, 0.18 (21%) in optB88-vdW and 0.27 (30%) in RPBE. These are too few for a pass.", "A lower arrangement may exist. A fragment that is no step's reactant has seldom had such a start.", "Of 161 random states and tops on covered faces, a search twice as long from another seed found one lower by over 0.1 eV for 29 (18%), by 1.12 eV at most, and only a higher one for 25. It found one for 1 of the 2 that had none.", "In 14 random cases with no spin in the narrower cells, VASP's r²SCAN+rVV10 gave the saddles' heights over their two ends within 0.008 eV of this program's on average (1.0% of their mean size), and 0.04 eV at worst."], "search": "The learned potential PET-MAD relaxed 112 starts, and then 96 changes to the lowest. The starts brought the free molecule down onto the layer, and as that could bond its centre to the surface, 72 more were docked. Another learned potential relaxed the lowest again, with more starts. DFT relaxed 5 of the proposed structures.", "reaction": "Ni(CO)4(g) → Ni(CO)4*", "its_energy_eV": {"covered": {"rev-vdW-DF2": -2.62, "r²SCAN+rVV10": -3.18, "optB88-vdW": -2.58, "RPBE": -1.3, "range": "1.88 eV, 78% of their mean size (0.60 eV without RPBE)", "signs": "agree"}}, "in_rev-vdW-DF2": {"bonded": "Ni to 2 Ni; C to 2 Ni (×2); O to 1 Ni", "bonds_to_the_slab_Å": {"Ni1–Ni(l)": [2.52, 2.58], "C6–Ni(l)": [1.87, 2.15], "C8–Ni(l)": [1.86, 2.28], "O9–Ni(l)": [2.1]}, "own_bonds_Å": {"Ni1–C2": 1.81, "C2–O3": 1.15, "Ni1–C4": 1.8, "C4–O5": 1.15, "Ni1–C6": 1.96, "C6–O7": 1.2, "Ni1–C8": 1.93, "C8–O9": 1.2}, "bader_charge_e": -0.66, "bader_charges_e": {"Ni1": 0.53, "C2": 0.97, "O3": -1.1, "C4": 0.97, "O5": -1.11, "C6": 0.63, "O7": -1.08, "C8": 0.65, "O9": -1.1}, "work_function_eV": {"the_layer_alone": 4.85, "with_it": 5.16}, "wavenumbers_cm-1": "18 40 51 52 59 76 92 117 151 209 265 296 314 333 348 369 395 429 435 458 468 494 507 1662 1671 2018 2053", "structure_Å": "Ni1 0.00 0.00 2.90; C2 1.33 0.02 4.13; O3 2.15 0.02 4.93; C4 -1.71 0.15 3.43; O5 -2.80 0.27 3.78; C6 -0.16 -1.90 2.43; O7 -0.67 -2.87 2.93; C8 0.22 1.80 2.24; O9 0.28 2.89 2.75; Ni(l) 0.24 1.01 0.55; Ni(l) 0.85 -1.35 0.95; Ni(l) -1.08 -2.85 0.74; Ni(l) 0.56 3.50 0.76"}, "notes": ["So that value says nothing of the layer's effect, and isn't given."], "doubts": ["Some of these results are doubtful; see the notes after them."], "notes_on_the_results": {"doubts": ["In rev-vdW-DF2 1 of 5 starts of Ni(CO)4* didn't stay as they were. The lowest of those became Ni(CO)3* + CO*, 0.48 eV below the given state, which may be short-lived.", "On PET-MAD 35 of 112 starts of Ni(CO)4* broke up, so it may split as it lands. Its state is only the lowest that stayed whole."]}, "run_times": ["a search for a fragment's layers with the learned potential PET-MAD (117 atoms): 2,787 s on 16 vCPUs (AMD EPYC).", "anneals by molecular dynamics, and relaxations with a learned potential, and not DFT (99 atoms): 106 s on one shared H100.", "relaxations with a learned potential, and not DFT, 2 runs (99 to 108 atoms): 1 to 17 s each on one shared H100.", "rev-vdW-DF2 relaxation of a slab in our DFT code, 9 runs (99 to 108 atoms): 80 to 755 s each on 16 vCPUs (AMD EPYC, Intel Xeon).", "rev-vdW-DF2 single point on a slab in our DFT code, with a search for lower electronic states, 5 runs (99 to 108 atoms): 62 to 751 s each on 16 vCPUs (AMD EPYC, Intel Xeon).", "a search for a fragment's poses with the learned potential PET-MAD (108 atoms): 1,964 s on 16 vCPUs (AMD EPYC).", "r²SCAN+rVV10 single point on a slab in our DFT code, with a search for lower electronic states, 3 runs (99 to 108 atoms): 189 to 416 s each on 16 vCPUs (AMD EPYC).", "optB88-vdW single point on a slab in our DFT code, with a search for lower electronic states, 2 runs (99 to 108 atoms): 49 to 74 s each on 16 vCPUs (AMD EPYC).", "RPBE single point on a slab in our DFT code, with a search for lower electronic states, 2 runs (99 to 108 atoms): 40 to 158 s each on 16 vCPUs (AMD EPYC, Intel Xeon).", "rev-vdW-DF2 force constants of an adsorbate by finite differences in our DFT code, 2 runs (108 atoms): 599 to 607 s each on 16 vCPUs (AMD EPYC, Intel Xeon).", "r²SCAN+rVV10 single point on a slab in our DFT code, with a search for lower electronic states (108 atoms): 305 s on 32 vCPUs (AMD EPYC)."]}